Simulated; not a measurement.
{"formula": "CsKPbCl4", "space_group": "I4mm", "property": "band gap", "method": {"name": "HSE06, without phonons or spin–orbit coupling, but for the values that name the coupling", "program": "dft", "known_error": "In our tests on ten halides of Tl or Pb, HSE06 without spin–orbit coupling missed the measured gap by 0.3 eV on average, either way."}, "notes": ["The change that spin–orbit coupling makes to the gap is from HSE06 made self-consistent with it.", "If this is a halide perovskite, its gap with the coupling is far too narrow: in our tests by 0.5 eV with germanium, and in static cubic cells by 1.1 to 2.1 with tin and 1.5 with lead.", "Coordinates of k are in the reciprocal axes of the conventional cell."], "structure": {"cell": {"a": 5.559, "c": 16.591}, "sites": [["Cs", "2a", 0, 0, 0], ["K", "2a", 0, 0, 0.276], ["Pb", "2a", 0, 0, 0.6369], ["Cl", "2a", 0, 0, 0.4603], ["Cl", "2a", 0, 0, 0.8035], ["Cl", "4b", 0, 0.5, 0.1507]], "relaxed_in": "r²SCAN+rVV10", "starting_structure": "a calculated one from the Alexandria database"}, "values": {"band_gap_eV": 3.46, "gap_type": "direct", "valence_top_at": "zone-boundary point k = (0.5, 0.5, 0)", "conduction_bottom_at": "zone-boundary point k = (0.5, 0.5, 0)", "least_direct_gap_eV": 3.46, "band_gap_with_spin_orbit_eV": 2.55, "least_direct_gap_with_spin_orbit_eV": 2.55}, "ground_state": {"method": "r²SCAN+rVV10", "program": "dft", "energy_above_hull_meV_per_atom": 83, "band_gap_eV": 3.05, "band_gap_with_spin_orbit_eV": 2.14, "magnetic_order": "none"}, "run_times": {"this_property": ["HSE06 single point with band energies, 2 runs (7 atoms): 13 s (3×3×3 k-mesh, bands at 2 k-points) and 15 s (32 k-points, bands at 1 k-point) on 16 vCPUs (Intel Xeon).", "HSE06+SOC single point with band energies (7 atoms, 3×3×3 k-mesh, bands at 2 k-points): 2.0 min on 16 vCPUs (Intel Xeon).", "Together these used 40 vCPU-minutes."]}}